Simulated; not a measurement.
{"formula": "Sc8N5", "space_group": "R-3m", "property": "Bader charges", "method": {"name": "r²SCAN, with Bader's analysis of the density", "program": "our DFT code", "known_error": "In our tests on over 100 crystals, our DFT code's and VASP's mean charges of an element differed by 0.01 e in the median, and by about 0.3 e at most, in perchlorates, where our DFT code's match a calculation with all the electrons."}, "notes": ["Sites are numbered by element in the order of the structure's list, and are given only where an element's atoms differ by 0.05 e or more.", "A Bader charge is not an oxidation state: in a salt it's usually smaller, and in an alloy it also counts how the atoms share the space.", "Our own script averages the atoms' charges, and gives any maximum of the density on a bond between two like atoms of a non-metal or metalloid to those atoms.", "Electrons between the atoms, as in an electride, count as an atom's unless the density has a maximum there."], "values": {"mean_charges_e": {"Sc": 1.5, "N": -2.0}, "charges_of_unlike_sites_e": {"Sc1": 1.44, "Sc2": 1.37, "Sc3": 1.8, "Sc4": 1.4, "N1": -1.94, "N2": -2.08, "N3": -1.96}, "mean_basin_volumes_Å3": {"Sc": 12.1, "N": 14.8}, "electrons_outside_the_atoms_per_formula_unit": 2.0}, "structure": {"cell": {"a": 3.213, "c": 63.502}, "sites": [["Sc", "6c", 0, 0, 0.0593], ["Sc", "6c", 0, 0, 0.1895], ["Sc", "6c", 0, 0, 0.3137], ["Sc", "6c", 0, 0, 0.4388], ["N", "3a", 0, 0, 0], ["N", "6c", 0, 0, 0.1247], ["N", "6c", 0, 0, 0.3751]], "relaxed_in": "r²SCAN", "starting_structure": "a calculated one, made by putting other elements into a structure from the Materials Project or the Crystallography Open Database and relaxing it with the learned potential PET-OMat"}, "ground_state": {"method": "r²SCAN", "program": "our DFT code", "energy_above_hull_meV_per_atom": 28, "magnetic_order": "none"}, "notes_on_the_results": {"notes": ["The density has maxima away from the nuclei, whose 2.00 electrons per formula unit belong to no atom.", "The basins leave out 10% of the cell, where the density is under 0.001 electrons per bohr³ or belongs to no atom."]}, "run_times": {"this_property": ["Our DFT code, r²SCAN single point with Bader charges (13 atoms, 512 k-points): 25 s on 4 vCPUs (AMD EPYC)."]}}